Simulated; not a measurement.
{"series": "Guests making the same hops into vacancies of amorphous Ta₄N₅, in which only the guest changes", "guest": "Ge", "host": "amorphous Ta₄N₅", "what": "One Ge atom on a site of Ta, hopping into a vacancy of that site's element beside it. A real glass needn't diffuse by vacancies, which can close up, above all when it's warm.", "method": "Plane-wave PAW DFT in our DFT code, in neutral cells at the host's own lattice, with a Gaussian smearing of 0.1 eV and no vibrational terms. r²SCAN relaxed the atoms to about 0.025 eV/Å, and ran climbing-image elastic bands to 0.06, at the one k-point (¼, ¼, ¼) and without the program's default test that a top has only one unstable direction. Its energies are single points with a search for lower electronic states, on a shifted 2×2×2 mesh, with a smooth cutoff centred on 510 eV, and are extrapolated to no smearing. PBEsol and RPBE have the same structures, scaled to the host's volume in that functional, with no relaxation or search of their own, so a very low barrier can come out negative. They start from r²SCAN's state, or for a foreign guest from V to Ni afresh, with a moment on it.", "search": "The learned potential PET-MAD-S 1.6 tried 24 random vacancies, each with up to three of its nearest like atoms. 24 stayed open at both ends of a hop with a barrier, and each took its easiest such hop. r²SCAN ran 12 of them for the host's own atom, and these are among those that it confirmed. So they aren't a fair sample of all its sites, and probably favour that atom over a guest. A guest starts from that atom's band. The potential also relaxed three bowed paths for it, and r²SCAN ran the lowest that went another way, if that was about as low. Other neighbours' hops, and the vacancy's way back round the guest, weren't tried.", "definitions": "The substitution energy is that of exchanging a host atom for the guest, with both elements as reservoirs. It and the binding count from any lower state to which the host relaxed once its atom was put back (host_settled_by_eV). A vacancy's formation energy is against its own element too. The binding is positive where the guest makes the vacancy cheaper to form. The barrier is the path's top over its start. The activation over the host's own atom is the guest's barrier, less that atom's on the same hop and less the binding. An element's reference is its crystal, relaxed in each functional: diamond-type Ge; body-centred cubic Ta. A rate is (kT/h) exp(−barrier/kT), with that prefactor assumed, for a guest that is already at the start. It ignores the hop back, and so is no rate of diffusion. Neighbours lie within 0.45 Å of the sum of the two covalent radii. Charges and volumes are Bader's, and are null where the program warned of unstable basins at or beside the guest, and for Be, whose charges proved erratic. Moments are Hirshfeld's, and in a host that is otherwise no magnet a small one on the cell alone may be an artefact. atoms_near lists those within 3.6 Å of the guest, by their x, y and z from it in Å. band is at the one k-point, and gives each image's distance of the guest from its start in Å, and its energy in eV. Of the other bands, an unfinished one was usually stopped as too high, so its top is no saddle, and one to no well ends under 0.05 eV below its top. band's_warnings are the program's own codes. estimated_change_at_a_relaxed_volume_eV comes from the pressures and the bulk modulus, and isn't included in any value.", "lab_check": "This sort of host hasn't been checked. In metallic glasses, changes between guests in the main method's mean activation over the host's own atom missed those in measured activation energies of diffusion by 105% of their size.", "known_errors": "Sites differ, and one guest's barriers in one host scatter by a median 60% of their mean. A missed path leaves a barrier too high. Twice as many bowed paths from another seed moved 48 barriers by a mean of 0.000 eV (0.0% of their mean size). Going from the one k-point to the mesh moved 1309 barriers of voids and vacancies by a mean of 0.05 eV (5% of their mean size), and a 3×3×3 mesh then moved 16 voids' barriers by a mean of 0.02 eV (1% of their mean size). VASP's r²SCAN, on the same structures, differed from 23 barriers by a mean of 0.005 eV (0.5% of their mean size). The test of a top's order left 13 voids' barriers unchanged, 12 of them in metallic glasses. Three more, in trial cells of nitrides, gave no comparison, as the repeat found a lower start. No larger cell was tried.", "the_host": {"cells": "3 periodic cells with no surface, chosen from four or five for a low energy and no strong Bragg peak, though so small a cell can be partly ordered or demixed. Learned potentials quenched them from the melt (NEP89, under 1 GPa, at about 600 K/ps), with springs to keep hot anions from pairing. The learned PET-MAD-S 1.6 annealed each briefly and kept whichever of 330 or more local disturbances, swaps of unlike atoms among them, lowered it, and r²SCAN relaxed it to about zero stress. Such a glass can still settle further, and a deposited film can be more porous, less pure or crystalline.", "atoms_in_a_cell": {"N": 65, "Ta": 52}, "in_r²SCAN_without_spin": {"density_g_cm3": 12.26, "one_cell's_rough_bulk_modulus_GPa": 240, "states_at_the_Fermi_level_per_eV_and_atom": 0.22, "mean_Bader_charges_e": {"N": -1.66, "Ta": 2.08}}}, "over_the_hops": {"on_Ta_sites": {"substitution_energy_eV": {"count": 4, "mean": {"r²SCAN": 2.76, "PBEsol": 2.73, "RPBE": 2.53}, "r²SCAN's_range": [2.17, 3.92], "r²SCAN's_standard_error": 0.41, "methods'_agreement_beyond_0.05_eV": {"on_each_member's_sign": {"agree": 4, "disagree": 0}, "on_each_pair's_order": {"agree": 5, "disagree": 0, "too_close_to_tell": 1}}}, "binding_to_the_vacancy_eV": {"count": 3, "mean": {"r²SCAN": 0.0, "PBEsol": 0.03, "RPBE": 0.05}, "r²SCAN's_range": [-0.3, 0.37], "r²SCAN's_standard_error": 0.2, "methods'_agreement_beyond_0.05_eV": {"on_each_member's_sign": {"agree": 3, "disagree": 0}, "on_each_pair's_order": {"agree": 3, "disagree": 0}}}, "barrier_eV": {"count": 4, "mean": {"r²SCAN": 0.88, "PBEsol": 0.74, "RPBE": 0.85}, "r²SCAN's_range": [0.25, 1.71], "r²SCAN's_standard_error": 0.31, "methods'_agreement_beyond_0.05_eV": {"on_each_member's_sign": {"agree": 4, "disagree": 0}, "on_each_pair's_order": {"agree": 6, "disagree": 0}}}, "activation_over_the_host's_own_atom_eV": {"count": 3, "mean": {"r²SCAN": -0.27, "PBEsol": -0.46, "RPBE": -0.34}, "r²SCAN's_range": [-1.46, 0.63], "r²SCAN's_standard_error": 0.62, "methods'_agreement_beyond_0.05_eV": {"on_each_member's_sign": {"agree": 2, "disagree": 0, "too_close_to_tell": 1}, "on_each_pair's_order": {"agree": 3, "disagree": 0}}}}}, "hops": [{"hop": 1, "cell": 1, "between_sites_of": "Ta", "barrier_eV": {"r²SCAN": 0.25, "PBEsol": 0.25, "RPBE": 0.2}, "end_over_start_eV": {"r²SCAN": -0.22, "PBEsol": -0.05, "RPBE": -0.01}, "substitution_energy_eV": {"r²SCAN": 3.92, "PBEsol": 3.85, "RPBE": 3.64}, "binding_to_the_vacancy_eV": {"r²SCAN": 0.37, "PBEsol": 0.42, "RPBE": 0.4}, "activation_over_the_host's_own_atom_eV": {"r²SCAN": -1.46, "PBEsol": -1.66, "RPBE": -1.54}, "barrier_of_the_host's_own_atom_eV": {"r²SCAN": 1.34, "PBEsol": 1.49, "RPBE": 1.34}, "vacancy's_formation_energy_with_no_guest_eV": {"PBEsol": 1.95, "RPBE": 0.97}, "log10_of_the_hop's_rate_per_s": {"100 °C": {"r²SCAN": 9.5, "PBEsol": 9.5, "RPBE": 10.1, "spread": 0.6}, "400 °C": {"r²SCAN": 11.3, "PBEsol": 11.2, "RPBE": 11.6, "spread": 0.4}}, "in_r²SCAN": {"with_no_vacancy": {"distance_from_the_site_Å": 0.6, "neighbours": {"N": {"count": 4, "shortest_Å": 1.82, "mean_Å": 1.86}, "Ta": {"count": 5, "shortest_Å": 2.94, "mean_Å": 3.02}}, "charge_e": 2.03, "volume_Å³": 8.4, "moment_μB": 0.0}, "at_the_start": {"neighbours": {"N": {"count": 4, "shortest_Å": 1.81, "mean_Å": 1.9}, "Ta": {"count": 4, "shortest_Å": 2.99, "mean_Å": 3.08}}, "charge_e": 2.0, "volume_Å³": 9.5, "moment_μB": 0.0}, "at_the_top": {"neighbours": {"N": {"count": 3, "shortest_Å": 1.78, "mean_Å": 1.83}, "Ta": {"count": 5, "shortest_Å": 3.05, "mean_Å": 3.2}}, "charge_e": 1.9, "volume_Å³": 10.5, "moment_μB": 0.0, "atoms_near": "N -0.58 0.99 -1.36; N 0.59 -1.40 1.02; N 0.96 1.23 1.05; N -2.18 -0.34 1.38; N -0.27 -2.34 -1.34; Ta 1.70 -0.09 2.53; Ta -1.24 -1.74 2.22; N 2.43 1.11 -1.56; N -1.65 2.50 0.96; Ta -1.58 1.26 2.50; Ta 0.82 2.57 -1.93; Ta 1.30 -3.05 -0.19; N -0.27 -0.47 3.38; Ta 2.79 2.00 0.25; Ta -2.10 2.51 -1.18; N 2.66 -1.85 -1.44"}, "moving_most_across_the_top": "N, 2.6 Å from the guest", "at_the_end": {"neighbours": {"N": {"count": 4, "shortest_Å": 1.84, "mean_Å": 1.89}, "Ta": {"count": 2, "shortest_Å": 3.06, "mean_Å": 3.07}}, "charge_e": 2.05, "volume_Å³": 9.3, "moment_μB": 0.0}, "jump_Å": 1.28, "neighbours_left_behind": 5, "other_atoms_that_moved_over_1_Å": [], "band": [[0.0, 0.0], [0.2, 0.12], [0.4, 0.22], [0.7, 0.24], [1.0, 0.05], [1.0, -0.09], [1.1, -0.04], [1.3, -0.23]], "moved_with_spin": false, "rise_in_the_cell's_pressure_from_start_to_top_GPa": 0.23, "estimated_change_at_a_relaxed_volume_eV": {"barrier": 0.0}}}, {"hop": 2, "cell": 1, "between_sites_of": "Ta", "no_binding": "The guest's places with and without the vacancy are 1.3 Å apart, so the difference between two sites might count as binding.", "doubts": ["At the start, the guest lies over 1 Å from its place in the hop of the host's own atom."], "barrier_eV": {"r²SCAN": 0.92, "PBEsol": 0.68, "RPBE": 0.83}, "end_over_start_eV": {"r²SCAN": -0.35, "PBEsol": -0.48, "RPBE": -0.24}, "substitution_energy_eV": {"r²SCAN": 2.17, "PBEsol": 2.3, "RPBE": 2.01}, "barrier_of_the_host's_own_atom_eV": {"r²SCAN": 0.24, "PBEsol": 0.23, "RPBE": 0.36}, "vacancy's_formation_energy_with_no_guest_eV": {"r²SCAN": 3.36, "PBEsol": 3.97, "RPBE": 2.84}, "log10_of_the_hop's_rate_per_s": {"100 °C": {"r²SCAN": 0.4, "PBEsol": 3.7, "RPBE": 1.6, "spread": 3.3}, "400 °C": {"r²SCAN": 6.2, "PBEsol": 8.0, "RPBE": 6.9, "spread": 1.8}}, "host_settled_by_eV": {"r²SCAN": 0.03}, "in_r²SCAN": {"with_no_vacancy": {"distance_from_the_site_Å": 0.4, "neighbours": {"N": {"count": 2, "shortest_Å": 1.93, "mean_Å": 2.0}, "Ta": {"count": 5, "shortest_Å": 2.66, "mean_Å": 2.98}}, "charge_e": 0.56, "volume_Å³": 15.4, "moment_μB": 0.0}, "at_the_start": {"neighbours": {"N": {"count": 3, "shortest_Å": 1.85, "mean_Å": 1.93}, "Ta": {"count": 2, "shortest_Å": 2.7, "mean_Å": 2.82}}, "charge_e": 1.32, "volume_Å³": 12.8, "moment_μB": 0.0, "atoms_near": "N 0.76 -1.18 -1.20; N 1.68 0.86 0.56; N -0.22 -0.56 1.88; N -2.17 -0.66 -0.69; Ta -2.10 1.50 -0.82; Ta 1.14 0.91 2.56; N -0.97 0.73 -2.89; N -0.58 1.95 2.67; Ta -1.93 0.35 2.76; N 2.71 -1.78 1.02; Ta -1.98 -1.02 -2.64; Ta 3.46 -0.06 0.28; Ta 2.18 -1.47 -2.31"}, "at_the_top": {"neighbours": {"N": {"count": 3, "shortest_Å": 1.84, "mean_Å": 1.89}, "Ta": {"count": 3, "shortest_Å": 2.98, "mean_Å": 3.17}}, "charge_e": 1.88, "volume_Å³": 10.9, "moment_μB": 0.0, "atoms_near": "N 0.41 -1.04 -1.46; N -0.66 0.23 1.74; N 1.12 1.58 0.26; N -2.23 0.66 -0.90; N 2.24 -0.81 0.83; N -0.44 -2.76 0.55; Ta 0.69 1.78 2.30; Ta 3.09 0.86 0.05; Ta 1.95 -0.80 -2.58; Ta -0.73 -3.03 -1.45"}, "moving_most_across_the_top": "the guest", "at_the_end": {"neighbours": {"N": {"count": 4, "shortest_Å": 1.82, "mean_Å": 1.87}, "Ta": {"count": 4, "shortest_Å": 3.26, "mean_Å": 3.31}}, "charge_e": 2.13, "volume_Å³": 8.9, "moment_μB": 0.0}, "jump_Å": 1.99, "neighbours_left_behind": 2, "other_atoms_that_moved_over_1_Å": [], "band": [[0.0, 0.0], [0.1, 0.11], [0.2, 0.38], [0.6, 0.83], [0.7, 0.63], [0.7, 0.63], [1.1, 0.94], [1.6, 0.27], [2.1, -0.27], [2.1, -0.26], [2.0, -0.31]], "other_bands'_tops_eV": ["1.10 (unfinished)"], "moved_with_spin": false, "rise_in_the_cell's_pressure_from_start_to_top_GPa": 0.03, "estimated_change_at_a_relaxed_volume_eV": {"barrier": 0.0}}}, {"hop": 3, "cell": 3, "between_sites_of": "Ta", "barrier_eV": {"r²SCAN": 0.63, "PBEsol": 0.43, "RPBE": 0.62}, "end_over_start_eV": {"r²SCAN": -0.53, "PBEsol": -0.58, "RPBE": -0.25}, "substitution_energy_eV": {"r²SCAN": 2.75, "PBEsol": 2.65, "RPBE": 2.54}, "binding_to_the_vacancy_eV": {"r²SCAN": -0.06, "PBEsol": -0.1, "RPBE": -0.07}, "activation_over_the_host's_own_atom_eV": {"r²SCAN": 0.01, "PBEsol": -0.14, "RPBE": -0.11}, "barrier_of_the_host's_own_atom_eV": {"r²SCAN": 0.69, "PBEsol": 0.67, "RPBE": 0.8}, "vacancy's_formation_energy_with_no_guest_eV": {"r²SCAN": 1.88, "PBEsol": 2.37, "RPBE": 1.44}, "log10_of_the_hop's_rate_per_s": {"100 °C": {"r²SCAN": 4.3, "PBEsol": 7.0, "RPBE": 4.6, "spread": 2.7}, "400 °C": {"r²SCAN": 8.4, "PBEsol": 9.9, "RPBE": 8.5, "spread": 1.5}}, "in_r²SCAN": {"with_no_vacancy": {"distance_from_the_site_Å": 0.4, "neighbours": {"N": {"count": 3, "shortest_Å": 1.86, "mean_Å": 1.91}, "Ta": {"count": 5, "shortest_Å": 2.6, "mean_Å": 2.94}}, "charge_e": 1.25, "volume_Å³": 11.4, "moment_μB": 0.0}, "at_the_start": {"neighbours": {"N": {"count": 3, "shortest_Å": 1.86, "mean_Å": 1.9}, "Ta": {"count": 5, "shortest_Å": 2.71, "mean_Å": 3.02}}, "charge_e": 1.38, "volume_Å³": 11.5, "moment_μB": 0.0, "atoms_near": "N 1.03 0.07 -1.55; N 0.11 1.39 1.25; N 1.12 -0.92 1.32; N -0.90 -2.37 -0.05; N -1.33 1.63 -1.69; Ta -2.40 -1.16 0.48; Ta 0.65 0.14 2.89; Ta 0.34 -2.69 1.46; Ta -2.79 1.40 -0.37; N -2.66 0.67 1.68; Ta 0.03 0.95 -3.07; N 2.77 2.02 0.24; Ta 2.01 -1.39 -2.44; Ta -1.41 2.16 2.36; Ta 1.41 2.81 1.72"}, "at_the_top": {"neighbours": {"N": {"count": 3, "shortest_Å": 1.76, "mean_Å": 1.81}, "Ta": {"count": 4, "shortest_Å": 2.94, "mean_Å": 3.16}}, "charge_e": 1.89, "volume_Å³": 10.4, "moment_μB": 0.0, "atoms_near": "N 0.56 -0.11 -1.67; N 0.65 -1.00 1.38; N -0.56 1.25 1.22; N -1.45 -2.31 -0.01; N -1.81 1.42 -1.58; N 2.07 1.86 0.22; Ta 0.00 0.06 2.94; Ta -0.23 -2.76 1.50; Ta -0.55 0.80 -3.10; N 2.69 -1.59 -1.00; Ta 0.76 2.71 1.71; Ta -3.04 -1.29 0.54; Ta 1.45 -1.69 -2.53; N 0.29 2.62 -2.43"}, "moving_most_across_the_top": "the guest", "at_the_end": {"neighbours": {"N": {"count": 4, "shortest_Å": 1.81, "mean_Å": 1.86}, "Ta": {"count": 4, "shortest_Å": 3.01, "mean_Å": 3.22}}, "charge_e": 2.17, "volume_Å³": 8.5, "moment_μB": 0.0, "cell's_moment_μB": 0.6}, "jump_Å": 2.04, "neighbours_left_behind": 5, "other_atoms_that_moved_over_1_Å": [], "band": [[0.0, 0.0], [0.1, 0.15], [0.6, 0.63], [1.2, -0.19], [1.5, -0.56], [1.8, -0.38], [2.0, -0.52]], "band's_warnings": ["neb_end_point"], "moved_with_spin": false, "rise_in_the_cell's_pressure_from_start_to_top_GPa": -0.33, "estimated_change_at_a_relaxed_volume_eV": {"barrier": 0.0}}}, {"hop": 4, "cell": 3, "between_sites_of": "Ta", "barrier_eV": {"r²SCAN": 1.71, "PBEsol": 1.58, "RPBE": 1.74}, "end_over_start_eV": {"r²SCAN": 0.02, "PBEsol": -0.07, "RPBE": 0.26}, "substitution_energy_eV": {"r²SCAN": 2.18, "PBEsol": 2.11, "RPBE": 1.95}, "binding_to_the_vacancy_eV": {"r²SCAN": -0.3, "PBEsol": -0.23, "RPBE": -0.17}, "activation_over_the_host's_own_atom_eV": {"r²SCAN": 0.63, "PBEsol": 0.41, "RPBE": 0.63}, "barrier_of_the_host's_own_atom_eV": {"r²SCAN": 1.38, "PBEsol": 1.4, "RPBE": 1.28}, "vacancy's_formation_energy_with_no_guest_eV": {"r²SCAN": 1.38, "PBEsol": 1.85, "RPBE": 1.02}, "log10_of_the_hop's_rate_per_s": {"100 °C": {"r²SCAN": -10.2, "PBEsol": -8.5, "RPBE": -10.6, "spread": 2.1}, "400 °C": {"r²SCAN": 0.3, "PBEsol": 1.3, "RPBE": 0.1, "spread": 1.2}}, "in_r²SCAN": {"with_no_vacancy": {"distance_from_the_site_Å": 0.9, "neighbours": {"N": {"count": 1, "shortest_Å": 1.91, "mean_Å": 1.91}, "Ta": {"count": 4, "shortest_Å": 2.59, "mean_Å": 2.89}}, "charge_e": 0.34, "volume_Å³": 18.1, "moment_μB": 0.0}, "at_the_start": {"neighbours": {"N": {"count": 3, "shortest_Å": 1.86, "mean_Å": 2.03}, "Ta": {"count": 4, "shortest_Å": 2.8, "mean_Å": 2.91}}, "charge_e": 1.06, "volume_Å³": 14.8, "moment_μB": 0.0, "atoms_near": "N 1.24 1.28 -0.54; N 1.50 -0.72 1.02; N 0.61 -1.06 -1.93; N -2.53 -1.01 -0.03; Ta -2.38 0.59 1.35; N -0.93 0.07 2.71; Ta 2.54 -0.66 -1.18; Ta -1.49 -1.40 -2.12; Ta 2.43 1.22 1.29; N -0.52 -2.43 2.04; N -1.54 2.49 1.43; Ta 0.86 -0.80 3.16; N -0.32 -3.29 -0.82; Ta -1.76 -2.89 0.55; Ta 1.19 3.18 -0.97"}, "at_the_top": {"neighbours": {"N": {"count": 3, "shortest_Å": 1.78, "mean_Å": 1.81}, "Ta": {"count": 6, "shortest_Å": 2.63, "mean_Å": 3.05}}, "charge_e": 1.78, "volume_Å³": 10.4, "moment_μB": 0.0}, "moving_most_across_the_top": "the guest", "at_the_end": {"neighbours": {"N": {"count": 5, "shortest_Å": 1.88, "mean_Å": 1.97}, "Ta": {"count": 6, "shortest_Å": 2.93, "mean_Å": 3.06}}, "charge_e": 2.06, "volume_Å³": 8.2, "moment_μB": 0.0}, "jump_Å": 3.22, "neighbours_left_behind": 5, "other_atoms_that_moved_over_1_Å": [], "band": [[0.0, 0.0], [0.2, 0.13], [0.6, 0.43], [1.0, 0.76], [1.3, 0.96], [1.6, 1.17], [1.9, 1.24], [2.4, 1.7], [3.1, 0.17], [3.2, 0.01]], "other_bands'_tops_eV": ["1.70"], "moved_with_spin": false, "rise_in_the_cell's_pressure_from_start_to_top_GPa": -0.27, "estimated_change_at_a_relaxed_volume_eV": {"barrier": 0.0}}}], "run_times": ["r²SCAN relaxations and elastic bands in our DFT code, for a hop into a vacancy, 4 runs (116 atoms): 47 to 61 s each on one H200.", "searches for lower electronic states, and single points in r²SCAN, PBEsol and RPBE, in our DFT code, 5 runs (116 to 117 atoms): 42 to 170 s each on one H200.", "a search for paths on the learned potential PET-MAD-S 1.6, 4 runs (116 atoms): 400 to 559 s each on 4 vCPUs (AMD EPYC).", "r²SCAN relaxations and elastic bands in our DFT code, for a hop into a vacancy, 4 runs (116 atoms): 820 to 3,012 s each on 16 vCPUs (AMD EPYC, AMD EPYC 9755, AMD EPYC 9R45, Intel Xeon).", "searches for lower electronic states, and single points in r²SCAN, PBEsol and RPBE, in our DFT code, 9 runs (116 to 117 atoms): 1,552 to 7,838 s each on 16 vCPUs (AMD EPYC, AMD EPYC 9755, Intel Xeon, Intel Xeon 6975P-C).", "r²SCAN relaxations in our DFT code, of a guest on the host's site, 4 runs (117 atoms): 280 to 447 s each on 8 vCPUs (AMD EPYC).", "r²SCAN relaxation of an element's crystal in our DFT code, 2 runs (1 to 2 atoms): 7 to 11 s each on 8 vCPUs (AMD EPYC).", "PBEsol relaxation of an element's crystal in our DFT code, 2 runs (1 to 2 atoms): 6 to 8 s each on 8 vCPUs (AMD EPYC).", "RPBE relaxation of an element's crystal in our DFT code, 2 runs (1 to 2 atoms): 7 to 9 s each on 8 vCPUs (AMD EPYC).", "searches for lower electronic states, and single points in r²SCAN, PBEsol and RPBE, in our DFT code, 2 runs (117 atoms): 46 to 49 s each on one H100."]}